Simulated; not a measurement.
{"material": "amorphous TiO₂", "defect": "interstitial O", "method": "These results are calculated by density functional theory, in the hybrid HSE06 unless a key names another functional. The film is modelled by 6 periodic cells, with no surface, which were chosen from 8 for a low energy and a wide gap. First the learned potential PET-MAD-S 1.6 quenched them from the melt at about 50 K/ps, with springs to keep hot anions from pairing. r²SCAN then aged each by keeping whichever of over 100 local disturbances lowered it, and r²SCAN+rVV10 relaxed it to zero stress. Plain r²SCAN then relaxed its atoms once more. Each site is a random hollow of a cell. The film only relaxes about the defect, and isn't melted or annealed with it. The search can move the defect by a bond or more, and to another place at each charge. Our plane-wave PAW DFT code relaxed each charge at fixed volume and spin, first in r²SCAN (500 eV) from distorted starts and from the neighbouring charges' structures, and then in HSE06 (450 eV) from the best of those, at Γ. Spin–orbit coupling and zero-point motion are left out. Charged cells have Kumagai and Oba's correction, and vertical levels that of Gake et al., both in our own code, with the film's dielectric constants from perturbation theory in r²SCAN, at Γ in one to three of its cells.", "known_error": "In our tests, mostly on vacancies, H and main-group guests in oxides and nitrides, a site's thermodynamic level in HSE06 moved by 0.05 eV in VASP at the same structures (root mean square), by 0.2 in a cell four times as large, and by 0.2 with 60% more starts, which moved a mean of six sites by 0.1. Most hardly moved, and a few by 1 eV or more. Those starts moved HSE06's vertical levels by 0.4 eV, and formation energies in both HSE06 and r²SCAN by 0.2, apart from two sites in Si₃N₄. Where we compared them, HSE06's gaps of such cells lay from about 1.5 eV under measured ones (SiO₂ and AlN) to about 1 over (Nb₂O₅), so whether a level near an edge is in a real film's gap isn't settled.", "check_against_measurements": "In HSE06, eleven vertical levels in amorphous oxides were 0.9 eV from measured absorption, photoemission and detrapping energies (root mean square), which misses our bar of 0.6, though an absorption also has the attraction that these leave out. The error in a change was 1.2 eV, against 2.1 for predicting none. HSE06's thermodynamic levels in two silicate glasses failed against redox potentials in melts: under 80% of pairs were in order, and changes were worse than predicting none. A melt compensates each charge and these cells don't, and the errors follow the defect's charge, by about 1 eV for each unit.", "definitions": "A level is the Fermi level at which two relaxed charges are equal in energy, whatever barrier lies between them. A vertical level keeps the atoms of its first charge, and has no attraction between electron and hole. Each method's edges are its own highest filled and lowest empty levels of the same cell with nothing added. They can be tail states, and they and the film's own traps can lie on the miscoordinated atoms that a fast quench leaves. U is the level at which a charge gains an electron less that at which it loses one. It is given only at sites where every carrier is on or beside the defect, so its mean needn't be the difference of the mean levels. A carrier counts as spread if under about half of it lies in a sphere of 15 atoms' volume. So small a cell can't hold a shallow, hydrogen-like state. A state with no unpaired electron is spin-restricted. Each method has its own state of each charge, which is the lowest that it found, except that one with a spread carrier has to be 0.7 eV lower to count, and one with a carrier trapped elsewhere 0.5 eV. Charges that weren't tried can be lower, as the film itself can trap further carriers. A bond is any contact within 0.45 Å of the covalent radii's sum that no third atom bridges at over 80°. Formation energies have the Fermi level at the method's own valence edge, and exchange atoms with O₂ molecules. They leave out what the glass itself gained, where undoing the defect shows a gain. An atom's spin or share is that in its Voronoi cell.", "charges_tried": ["+1", "0", "−1", "−2"], "site": "2 of 6", "place_angstrom": [8.03, 4.6, 8.31], "the_host_cells_atoms_by_number_of_bonds_in_r2scan": {"O": {"2": 16, "3": 46, "4": 10}, "Ti": {"5": 8, "6": 26, "7": 2}}, "structure_before_relaxing_made_from_the_r2scan_host": {"lattice_angstrom": [[10.793, -0.065, -0.27], [-0.067, 10.968, -0.284], [-0.276, -0.288, 10.715]], "positions_angstrom": {"O1": [7.68, 6.9, 1.8], "O2": [7.91, 8.21, 5.47], "O3": [10.62, 1.47, -0.19], "O4": [2.48, 8.18, 9.56], "O5": [7.06, 0.1, 5.81], "O6": [9.34, 9.24, 10.44], "O7": [0.48, 2.34, 2.52], "O8": [8.64, 2.74, 4.87], "O9": [9.69, 10.28, 5.7], "O10": [10.11, 0.92, 4.14], "O11": [2.57, 9.88, 7.36], "O12": [8.84, 8.46, 7.78], "O13": [8.07, 4.98, 10.7], "O14": [4.33, 8.24, 6.93], "O15": [4.32, 9.82, 9.29], "O16": [4.97, 2.05, 4.67], "O17": [9.86, 8.01, 3.84], "O18": [8.25, 10.81, 8.24], "O19": [2.88, 0.3, 4.16], "O20": [3.62, 3.24, 7.32], "O21": [2.43, 6.11, 8.13], "O22": [8.29, 9.58, 2.93], "O23": [10.29, 6.23, 5.7], "O24": [3.7, 8.66, 4.06], "O25": [3.19, 6.56, 1.28], "O26": [7.42, 1.4, 3.32], "O27": [0.3, 3.58, 5.52], "O28": [8.16, 3.48, 1.76], "O29": [2.38, 2.29, 10.95], "O30": [8.43, 4.74, 6.47], "O31": [6.6, 2.62, 6.76], "O32": [1.12, 6.57, 0.01], "O33": [5.7, 4.17, 8.3], "O34": [7.05, 7.51, 9.61], "O35": [1.03, 5.68, 3.93], "O36": [1.36, 1.11, 6.26], "O37": [6.39, 9.19, 7.71], "O38": [5.96, 7.65, 3.84], "O39": [5.81, 10.2, 2.46], "O40": [5.01, 2.38, 9.98], "O41": [9.69, 2.17, 7.36], "O42": [9.18, 0.67, 1.75], "O43": [7.97, 2.4, 9.58], "O44": [7.0, 10.34, -0.1], "O45": [4.77, 6.48, 9.31], "O46": [5.75, 0.61, 8.55], "O47": [2.72, 3.16, 4.46], "O48": [0.59, 8.34, 7.14], "O49": [8.39, 5.83, 3.86], "O50": [1.73, 4.38, 1.92], "O51": [5.93, 4.85, 0.42], "O52": [4.22, 0.58, 0.74], "O53": [0.42, 10.17, 2.49], "O54": [2.4, 7.18, 5.72], "O55": [1.58, -0.3, 0.36], "O56": [0.13, 0.1, 8.54], "O57": [4.55, 3.57, 2.22], "O58": [5.46, 7.79, 1.02], "O59": [10.3, 5.99, 1.4], "O60": [1.02, 9.45, 4.84], "O61": [9.71, 6.04, 8.53], "O62": [3.93, 5.65, 4.1], "O63": [3.25, 9.34, 1.69], "O64": [4.84, 5.87, 6.65], "O65": [3.21, 4.57, 9.9], "O66": [4.19, 0.79, 6.79], "O67": [9.92, 4.03, 3.16], "O68": [1.45, 7.81, 3.03], "O69": [10.62, 3.69, 10.07], "O70": [6.11, 4.32, 4.86], "O71": [7.11, 6.44, 7.26], "O72": [6.73, 1.64, 0.95], "Ti73": [6.8, 1.71, 5.08], "Ti74": [9.37, 1.26, 8.88], "Ti75": [3.12, 1.49, 5.43], "Ti76": [2.88, 6.72, -0.52], "Ti77": [1.0, 2.9, 0.78], "Ti78": [0.69, 7.38, 4.84], "Ti79": [9.46, 4.66, 4.98], "Ti80": [4.55, 10.14, 7.52], "Ti81": [5.34, 11.38, 10.14], "Ti82": [0.75, 10.3, 6.89], "Ti83": [3.88, 4.9, 8.06], "Ti84": [4.17, 7.09, 5.09], "Ti85": [10.0, 9.93, 3.7], "Ti86": [7.85, 7.73, 3.62], "Ti87": [5.73, 7.37, 8.01], "Ti88": [4.15, 3.65, 0.41], "Ti89": [9.19, 2.19, 3.0], "Ti90": [4.51, 3.84, 3.96], "Ti91": [1.5, 6.31, 1.97], "Ti92": [8.02, 9.75, 6.44], "Ti93": [6.54, 4.63, 6.6], "Ti94": [3.15, 10.07, -0.01], "Ti95": [9.02, 6.75, 7.08], "Ti96": [10.62, 10.78, 0.53], "Ti97": [1.13, 3.84, 3.64], "Ti98": [7.22, 3.37, 0.14], "Ti99": [9.9, 5.3, 10.18], "Ti100": [4.94, 8.68, 2.54], "Ti101": [7.38, 0.04, 2.01], "Ti102": [5.18, 2.3, 7.91], "Ti103": [2.29, 7.95, 7.55], "Ti104": [6.54, 6.63, 0.21], "Ti105": [10.45, 1.89, 5.76], "Ti106": [2.18, 9.62, 3.31], "Ti107": [7.88, 9.18, 9.34], "Ti108": [8.73, 5.3, 2.02], "O109": [8.03, 4.6, 8.31]}}, "gap_in_hse06_ev": 4.27, "gap_in_r2scan_ev": 3.01, "levels": [{"charges": "+1/0", "above_valence_edge_in_hse06_ev": 2.01, "below_conduction_edge_in_hse06_ev": 2.26, "above_valence_edge_in_r2scan_ev": 1.19}, {"charges": "0/−1", "above_valence_edge_in_hse06_ev": 2.79, "below_conduction_edge_in_hse06_ev": 1.48, "above_valence_edge_in_r2scan_ev": 1.73}, {"charges": "−1/−2", "above_valence_edge_in_hse06_ev": 1.66, "below_conduction_edge_in_hse06_ev": 2.61, "above_valence_edge_in_r2scan_ev": 0.98}, {"charges": "0/−2", "above_valence_edge_in_hse06_ev": 2.22, "below_conduction_edge_in_hse06_ev": 2.05, "above_valence_edge_in_r2scan_ev": 1.36}], "vertical_levels": [{"from_charge": "+1", "to_charge": "0", "above_valence_edge_in_hse06_ev": 3.39, "below_conduction_edge_in_hse06_ev": 0.88}, {"from_charge": "0", "to_charge": "+1", "above_valence_edge_in_hse06_ev": 0.59, "below_conduction_edge_in_hse06_ev": 3.68}, {"from_charge": "−1", "to_charge": "0", "above_valence_edge_in_hse06_ev": 0.01, "below_conduction_edge_in_hse06_ev": 4.26}, {"from_charge": "−1", "to_charge": "−2", "above_valence_edge_in_hse06_ev": 3.66, "below_conduction_edge_in_hse06_ev": 0.61}, {"from_charge": "−2", "to_charge": "−1", "above_valence_edge_in_hse06_ev": 0.13, "below_conduction_edge_in_hse06_ev": 4.14}], "u_by_charge_in_hse06_ev": {"0": 0.77, "−1": -1.13}, "states_in_hse06": [{"charge": "+1", "unpaired_electrons": 1, "carriers": "on or beside the defect", "lowest_of_the_charges_tried_at_fermi_levels": "below 2.01 eV", "formation_energy_in_hse06_ev": -0.85, "formation_energy_in_r2scan_ev": -0.21, "correction_included_in_hse06_ev": 0.12, "bonds_of_the_added_O": "O at 1.29, Ti at 1.99 Å", "O_atoms_that_moved_over_1.2_angstrom_and_may_have_moved_the_defect": 1, "new_bonds_between_anions": ["O43–O109 at 1.29 Å"], "atoms_with_most_spin": [{"atom": "O43", "spin": 0.5, "from_the_added_atom_angstrom": 1.3, "bonds": "O at 1.29, Ti at 2.13, Ti at 2.25 Å"}, {"atom": "O109", "spin": 0.48}], "unpaired_electrons_tried_in_either_method": [1, 3], "starts": {"HSE06": 1, "r²SCAN": 20}, "largest_force_ev_per_angstrom": 0.025, "relaxed_positions_of_atoms_that_moved_over_0.15_angstrom": {"O2": [7.81, 8.32, 5.41], "O3": [10.78, 1.41, -0.18], "O28": [8.04, 3.55, 1.9], "O41": [9.83, 2.06, 7.39], "O43": [8.4, 2.27, 9.88], "O48": [0.69, 8.3, 7.01], "O56": [0.36, -0.09, 8.54], "Ti74": [9.82, 0.93, 8.78], "Ti82": [0.9, 10.21, 6.72], "Ti98": [7.11, 3.47, 0.29], "O109": [7.52, 2.89, 9.16]}}, {"charge": "0", "unpaired_electrons": 0, "carriers": "on or beside the defect", "lowest_of_the_charges_tried_at_fermi_levels": "above 2.01 eV and below 2.22 eV", "formation_energy_in_hse06_ev": 1.16, "formation_energy_in_r2scan_ev": 0.98, "bonds_of_the_added_O": "O at 1.42, Ti at 1.85, Ti at 2.54 Å", "O_atoms_that_moved_over_1.2_angstrom_and_may_have_moved_the_defect": 1, "new_bonds_between_anions": ["O43–O109 at 1.42 Å"], "other_minima": [{"uncorrected_energy_over_this_in_hse06_ev": 0.2, "unpaired_electrons": 0}], "unpaired_electrons_tried_in_either_method": [0, 2], "starts": {"HSE06": 3, "r²SCAN": 26}, "largest_force_ev_per_angstrom": 0.016, "relaxed_positions_of_atoms_that_moved_over_0.15_angstrom": {"O3": [10.78, 1.42, -0.18], "O43": [8.41, 2.23, 9.88], "O56": [0.26, 0.0, 8.53], "Ti74": [9.64, 1.05, 8.81], "O109": [7.39, 2.85, 9.12]}}, {"charge": "−1", "unpaired_electrons": 1, "carriers": "on or beside the defect", "formation_energy_in_hse06_ev": 3.95, "formation_energy_in_r2scan_ev": 2.71, "correction_included_in_hse06_ev": -0.04, "bonds_of_the_added_O": "Ti at 1.84, Ti at 1.93, Ti at 2.68 Å", "O_atoms_that_moved_over_1.2_angstrom_and_may_have_moved_the_defect": 2, "atoms_with_most_spin": [{"atom": "O43", "spin": 0.57, "from_the_added_atom_angstrom": 2.6, "bonds": "Ti at 1.96, Ti at 1.98, Ti at 2.44 Å"}, {"atom": "O28", "spin": 0.45, "from_the_added_atom_angstrom": 3.7, "bonds": "Ti at 1.87, Ti at 2.03, Ti at 2.41 Å"}], "other_minima": [{"uncorrected_energy_over_this_in_hse06_ev": 0.41, "unpaired_electrons": 1}], "unpaired_electrons_tried_in_either_method": [1], "starts": {"HSE06": 2, "r²SCAN": 25}, "largest_force_ev_per_angstrom": 0.041, "relaxed_positions_of_atoms_that_moved_over_0.15_angstrom": {"O2": [7.82, 8.4, 5.38], "O5": [7.16, 0.24, 5.85], "O11": [2.54, 9.86, 7.52], "O19": [2.84, 0.31, 3.9], "O20": [3.9, 3.19, 7.54], "O28": [7.5, 3.83, 2.24], "O33": [5.9, 4.37, 8.38], "O40": [5.09, 2.43, 10.12], "O43": [8.74, 2.76, 11.88], "O46": [5.5, 0.7, 8.49], "O66": [4.13, 0.27, 6.36], "O71": [7.12, 6.55, 7.13], "Ti75": [3.2, 1.33, 5.26], "Ti83": [3.99, 5.0, 8.15], "Ti98": [7.29, 3.34, 0.28], "Ti102": [5.47, 2.55, 8.13], "O109": [7.79, 2.38, 9.47]}}, {"charge": "−2", "unpaired_electrons": 0, "lowest_of_the_charges_tried_at_fermi_levels": "above 2.22 eV", "formation_energy_in_hse06_ev": 5.6, "formation_energy_in_r2scan_ev": 3.69, "correction_included_in_hse06_ev": -0.03, "bonds_of_the_added_O": "Ti at 1.91, Ti at 1.93, Ti at 1.98 Å", "O_atoms_that_moved_over_1.2_angstrom_and_may_have_moved_the_defect": 2, "other_minima": [{"uncorrected_energy_over_this_in_hse06_ev": 0.08, "unpaired_electrons": 0}], "unpaired_electrons_tried_in_either_method": [0, 2], "starts": {"HSE06": 2, "r²SCAN": 16}, "largest_force_ev_per_angstrom": 0.029, "relaxed_positions_of_atoms_that_moved_over_0.15_angstrom": {"O1": [7.72, 6.91, 1.62], "O2": [7.7, 8.51, 5.21], "O5": [7.13, 0.31, 5.81], "O12": [8.63, 8.3, 7.64], "O14": [4.19, 8.19, 7.07], "O20": [3.36, 2.98, 7.78], "O21": [2.3, 6.1, 8.26], "O22": [8.4, 9.59, 2.78], "O30": [8.2, 4.88, 6.22], "O31": [6.4, 2.72, 6.73], "O33": [5.48, 4.16, 8.27], "O34": [7.0, 7.67, 9.63], "O37": [6.3, 9.27, 7.55], "O38": [6.06, 7.6, 3.5], "O39": [5.87, 10.09, 2.32], "O45": [4.77, 6.51, 9.04], "O49": [8.42, 5.92, 3.73], "O58": [5.36, 7.72, 0.86], "O61": [9.84, 5.94, 8.53], "O62": [3.97, 5.73, 3.91], "O64": [4.19, 5.09, 6.35], "O65": [3.22, 4.66, 10.07], "O70": [6.15, 4.19, 4.7], "O71": [5.87, 6.69, 6.06], "Ti73": [6.75, 1.91, 5.06], "Ti78": [0.66, 7.4, 5.02], "Ti83": [3.68, 4.78, 8.07], "Ti84": [4.22, 6.94, 5.16], "Ti87": [5.86, 7.4, 7.92], "Ti92": [7.93, 9.84, 6.35], "Ti93": [6.27, 4.78, 6.59], "Ti95": [8.88, 6.52, 7.21], "Ti106": [2.27, 9.49, 3.37], "O109": [7.16, 5.99, 7.88]}}]}